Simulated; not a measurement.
{"formula": "Sr2MnTaO6", "space_group": "C2/m", "property": "magnetocrystalline anisotropy and orbital moments", "method": {"name": "r²SCAN with spin–orbit coupling, in the projected form, by second variation", "program": "dft", "known_error": "Our tests hardly cover such a crystal, and so don't give its error. r²SCAN has no unique form for spins that can tilt. On 60 random magnets with small cells, in the DFT code but with older PAW data and coarser k-meshes, the spin–orbit part in its multicollinear form, which we trust less, differed from the projected form's by a median of 21%, and had the other sign for 6. In the projected form, second variation came within 10% of self-consistent runs for 56 of the 58 of those that had both."}, "notes": ["These values belong to the calculated collinear order, which may well not be the real one, and another order would have others.", "With so heavy an element, second variation can be a third off a self-consistent result.", "None of the insulators with first-row d³ or high-spin d⁵ ions that we set against measurement had a measured anisotropy over 0.3 meV per magnetic atom. Where the calculated one was larger, PBE and r²SCAN have differed by as much as a factor of two or three.", "An element's sites are numbered as they come in the structure.", "The remaining notes are on the crystal's structure and ground state.", "In our tests on oxides, the gap in r²SCAN with a U missed measured ones by 0.5 eV on average, and was about as often too wide as too narrow.", "r²SCAN+U can choose the wrong magnetic order, or give one to a crystal that really has none.", "With a U, an order of the d orbitals can distort a crystal far more than it really does."], "caution": "Some of these results are doubtful; see the notes after them.", "values": {"anisotropy_constant_MJ_per_m3": 1.17, "anisotropy_energy_meV_per_magnetic_atom": 0.92, "easy_axis": "[0.86 −0.04 1]", "hard_axis": "[−0.06 1 0.92]", "direction_is_clear_of_the_known_error": null, "orbital_moments_μB": {"spins along [0.86 −0.04 1]": {"Mn": -0.03}, "spins along [0.10 1 −0.90]": {"Mn": -0.005}}}, "structure": {"cell": {"a": 9.932, "b": 5.487, "c": 5.512, "beta": 123.24}, "sites": [["Sr", "4i", 0.251, 0, 0.758], ["Mn", "2a", 0, 0, 0], ["Ta", "2d", 0, 0.5, 0.5], ["O", "4i", 0.2658, 0, 0.3173], ["O", "8j", 0.027, 0.2462, 0.7808]], "relaxed_in": "r²SCAN+U (U = 1.7 eV on Mn)", "starting_structure": "a calculated one from the Materials Project"}, "ground_state": {"method": "r²SCAN+U", "program": "dft", "energy_above_hull_meV_per_atom": 0, "magnetic_order": "antiferromagnetic"}, "notes_on_the_results": {"notes": ["In the calculated order, spins are opposed in all of the Mn–Mn pairs at 5.49 Å and in all at 5.51 Å. The real crystal's pattern can be another.", "These values may be far off, even in sign, since it is an insulator whose Mn has 4 of one spin's d orbitals, and none of the other's, over 80% full.", "Spin–orbit coupling is added to the collinear state by second variation. In r²SCAN the spin moments within atomic spheres are Mn ±3.24, O1 ±0.06 μB. This calculation leaves out the U, so its moments and gap differ from the ground state's. Without spin–orbit coupling, and on a rough k-mesh, the gap is about 0.7 eV.", "The easiest direction comes out as [0.86 −0.04 1]. Spins along [0.10 1 −0.90] cost 0.92 meV per magnetic atom more, and along [−0.06 1 0.92], the hardest, 1.12. The barrier between the first two is K = 1.17 MJ/m³.", "In meV per magnetic atom, the energy along [0.10 1 −0.90] less that along [0.86 −0.04 1] is made of +0.90 from spin–orbit coupling in second variation and +0.02 from the dipolar fields between the atoms (without a sample's shape). Half the change in each element's spin–orbit energy is Sr +0.00, Mn +0.90, Ta +0.04, O −0.04. That splits what two elements cause together equally between them, and would add up to the first part if second order were exact.", "Orbital moments are means over a site's atoms, projected on orthogonalised (Löwdin) atomic orbitals, in second variation, and positive where parallel to the atom's spin.", "The dipolar part is summed over the spin density of the run without spin–orbit coupling. It leaves out each atom's field on itself, taking an atom to be all the points that lie nearest to it. With touching spheres as the atoms, it would be +0.04 meV per magnetic atom, in place of +0.02.", "In its projected form, r²SCAN sees the spin density only along the direction that is being tested, so a tilt of the spins away from that direction has no exchange field.", "The finest k-mesh has 480 points, with a smearing of 0.05 eV. The directions are compared by their free energies at that smearing. The PAW data and the cutoff, of 594 eV, are the defaults of the DFT code.", "The anisotropy is for 0 K, and includes the dipolar energy. We haven't tested the orbital moments against measurements. The anisotropy belongs to the distorted crystal, and can be quite different in space group Fm-3m, with which the relaxation began.", "The remaining notes are on the crystal's structure and ground state.", "The crystal's relaxation began in space group Fm-3m with 10 atoms in the primitive cell, and didn't keep that symmetry."]}, "run_times": {"this_property": ["r²SCAN single point (20 atoms, 60 k-points, spin-polarised): 62 s on 4 vCPUs (Intel Xeon).", "NumPy and SciPy, dipolar sum over the spin density: 20 s on 4 vCPUs (Intel Xeon).", "r²SCAN single point with force-theorem magnetic anisotropy, continued from the converged state (20 atoms, 60 k-points, 480-point k-mesh for the non-self-consistent bands, spin-polarised): 19 min on 4 vCPUs (Intel Xeon).", "Together these used 80 vCPU-minutes."]}}